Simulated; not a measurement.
{"formula": "C3H3F3NNaO3S", "space_group": "Pnma", "property": "effective masses", "method": {"name": "r²SCAN+rVV10 without spin–orbit coupling or phonons, as the bare bands' conductivity masses, averaged over each edge's carriers at 300 K", "program": "The DFT code and BoltzTraP2 26.3.1"}, "notes": ["The layers lie in the bc plane.", "A carrier's mass is the harmonic mean over directions.", "The distance to the next band is the least at one k-point, among the states within 0.1 eV of the edge.", "Values are capped at 50 mₑ. A heavier mass is only rough, and the interpolation's noise can make it far too light.", "Coordinates of k are in the reciprocal axes of the conventional cell.", "The remaining notes are on the crystal's structure and ground state.", "The gap in r²SCAN+rVV10 is typically 20 to 30% too narrow, by our tests."], "caution": "Some of these results are doubtful; see the notes after them.", "structure": {"cell": {"a": 19.853, "b": 7.503, "c": 4.81}, "sites": [["Na", "4a", 0, 0, 0], ["C", "4c", 0.1157, 0.25, 0.3592], ["C", "4c", 0.1674, 0.25, 0.5695], ["C", "4c", 0.3328, 0.25, 0.8653], ["O", "4c", 0.4606, 0.25, 0.7554], ["O", "8d", 0.0776, 0.5866, 0.6653], ["N", "4c", 0.0749, 0.25, 0.1881], ["H", "4c", 0.2166, 0.25, 0.4703], ["H", "8d", 0.1617, 0.1314, 0.6983], ["S", "4c", 0.4195, 0.25, 0.0056], ["F", "4c", 0.2873, 0.25, 0.0716], ["F", "8d", 0.1781, 0.6055, 0.2084]], "relaxed_in": "r²SCAN+rVV10", "starting_structure": "a measured one from the Crystallography Open Database"}, "values": {"electron_mass_mₑ": 4.8, "electron_masses_by_direction_mₑ": {"along c": 3.3, "along b": 5.7, "along a": 6.7}, "electron_mass_within_layers_mₑ": 4.2, "electron_density_of_states_mass_mₑ": 4.9, "effective_density_of_conduction_states_at_300_K_per_cm3": 2.7e+20, "conduction_bottom_at": "zone-boundary point k = (0.5, 0, 0)", "distance_to_the_next_conduction_band_eV": 0.0, "hole_mass_mₑ": 7.2, "hole_masses_by_direction_mₑ": {"along c": 3.1, "along b": 11, "along a": "over 50"}, "hole_mass_within_layers_mₑ": 4.8, "hole_density_of_states_mass_mₑ": 7.8, "effective_density_of_valence_states_at_300_K_per_cm3": 5.5e+20, "valence_top_at": "zone-boundary point k = (0.5, 0, 0.5)", "distance_to_the_next_valence_band_eV": 0.0}, "ground_state": {"method": "r²SCAN+rVV10", "program": "dft", "energy_above_hull_meV_per_atom": 282, "magnetic_order": "none"}, "notes_on_the_results": {"notes": ["Two bands meet at the conduction bottom, to within 5 meV.", "Holes, whose edge lies at the zone-boundary point k = (0.5, 0, 0.5): 3.06 mₑ along c, 11.4 along b and over 100000 along a, with a harmonic mean of 7.23. Within the layers the mass runs from 3.06 mₑ along c to 11.4 along b, with a harmonic mean of 4.82. Their density-of-states mass, with all bands and valleys, is 7.84 mₑ. Two bands meet at the edge, to within 5 meV.", "HSE06 puts the valence top at zone-boundary point k = (0, 0, 0.5), so the holes' masses may differ from these.", "The remaining notes are on the crystal's structure and ground state.", "Its volume ends 5% smaller than in the measured structure from which it began. The calculation leaves out thermal and zero-point expansion."], "on_the_method": {"known_error": "We have no test on bands as narrow as its electrons' and holes', whose masses depend strongly on the functional, and whose real carriers often hop as small polarons."}}, "run_times": {"this_property": ["r²SCAN+rVV10 single point with band energies, 7 runs (60 atoms, 18 k-points): from 11 s (bands at 9 k-points) to 4.0 min (bands at 320 k-points) on 16 vCPUs (AMD EPYC), summing to 8.3 min.", "BoltzTraP2, band interpolation and Boltzmann transport (60 atoms, 14 bands, 153 irreducible k-points): 8 s on 4 vCPUs (AMD EPYC).", "Together these used 2.2 vCPU-hours."]}}